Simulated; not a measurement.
{"reaction": "GeH3(OEt) → GeH2(OEt) + H", "what": "Loss of H from ethoxygermane as a radical, in the gas", "ligands": {"OEt": "ethoxo"}, "about": "Each species is calculated as one uncharged molecule in vacuum, in its lowest form found, whatever its form in a real solid, liquid or vapour. Molecules are chosen to fill series, and some have never been made.", "series": ["Loss of H from MH3(OEt) as a radical, in the gas", "Loss of X from Ge(OEt)X3 as a radical, in the gas", "Loss of H from GeH3Z as a radical, in the gas"], "method": {"program": "The DFT code, in Gaussian basis sets, with all electrons and scalar relativity (X2C).", "structures": "Shapes, conformers and spins were searched with the learned potential OrbMol-v2. The lowest few of each spin were then relaxed in PBE0-D3(BJ), which also gave the harmonic vibrations. That used x2c-TZVPPall on C and H, and the energies' basis on other atoms.", "energies": "Single points on those structures, each with a search for lower electronic states, in x2c-TZVPPall (quadruple zeta from K on) with added diffuse functions, and with no counterpoise correction. Open shells are unrestricted, and so is a singlet where that lowers it. Each species has the spin that is lowest in ωB97M-V, which is the main method. ωB97M(2) is a double hybrid.", "CCSD(T)": "On restricted Hartree–Fock orbitals, in x2c-TZVPPall, plus MP2's change on going to x2c-QZVPPall with added diffuse functions. Hf to Hg instead have cc-pwCVTZ-PP and cc-pwCVQZ-PP, with core potentials. The valence is correlated, with any shells just under it, and the rest is frozen. It isn't extrapolated to a complete basis.", "thermal_terms": "An ideal gas at 1 bar, of rigid rotors with PBE0-D3(BJ)'s unscaled harmonic vibrations. The entropy of modes under about 100 cm⁻¹ is damped by Grimme's formula. Only one conformer counts, so entropies and free energies of floppy molecules are rough. All the methods share these terms, and the spin–orbit shift.", "charges_and_bond_orders": "Intrinsic charges and spin populations come from the DFT code's own form of intrinsic atomic orbitals, and bond orders are Wiberg–Mayer indices in similar orbitals.", "spin_orbit_coupling": "Only degenerate radicals' first-order lowering is counted, from their PBE0 orbitals, or for a free atom from the DFT code's built-in PBE atom."}, "check_against_measurements": "On 36 measured main-group bond enthalpies (nearly all to H, halogens or alkyls, and none of them to Ga or In), ωB97M-V is off by a mean of 10 kJ/mol (3.1%), and passes the marks that were set beforehand. Its changes between like molecules are 18% off, and 40 of the 40 clear ones have the right sign. The other methods' mean errors are PBE0-D3(BJ) 4.7% on 39, r²SCAN-D4 5.4% on 39, ωB97M(2) 3.3%, CCSD(T) 3.3% on 38. Cases that the two ωB97M functionals were probably fitted to don't count for those.", "check_of_the_search": "Of 139 random reactions that were searched again, with 2.5 times the effort and other random starts, 0 of 263 species and 2 of 32 saddles came out over 4 kJ/mol lower. The largest fall in a barrier was 41 kJ/mol (13%). The reaction enthalpies moved by a mean of 0.1 kJ/mol (0.04%). That leaves out 1 whose repeat hadn't ended.", "products_less_reactants": {"enthalpy_at_298_K_kJ_per_mol": {"ωB97M-V": 343.4, "PBE0-D3(BJ)": 332.5, "r²SCAN-D4": 332.9, "ωB97M(2)": 349.6, "CCSD(T)": 352.4}, "agreement": "The 5 values agree on its sign. They span 20 kJ/mol, or 6% of ωB97M-V's.", "its_parts_kJ_per_mol": {"ωB97M-V electronic energy": 362.0, "spin–orbit shift": 0.0, "PBE0-D3(BJ) zero-point energy": -24.1, "heating to 298 K": 5.4}, "PBE0-D3(BJ)_entropy_at_298_K_J_per_mol_K": 122, "ωB97M-V_Gibbs_energy_at_1_bar_kJ_per_mol": {"298 K": 307, "500 K": 282, "700 K": 255}, "D3(BJ)_dispersion's_part_of_PBE0's_value_kJ_per_mol": 0.2}, "the_broken_bond_in_PBE0-D3(BJ)": {"ligand": "H", "distances_Å": {"Ge–H": 1.533}, "bond_order": 0.93, "relaxed_force_constant_N_per_m": 263, "ligand's_intrinsic_charge_e": -0.12, "ligand's_Bader_charge_e": -0.35, "electronic_energy_to_part_the_unrelaxed_fragments_kJ_per_mol": 353, "their_relaxation_afterwards_kJ_per_mol": {"the rest": -3, "the ligand": 0}}, "ceilings_on_the_rate": {"method": "A rough ceiling, as no path was searched: the equilibrium constant, times the rate at which the two products would rejoin if every collision of hard spheres 5 Å across did so, and at most kT/h. A barrier to rejoining, a change of spin or the need to line up makes the real rate lower, perhaps by powers of ten. It's the forward rate alone, in the high-pressure limit, so a small molecule at a reactor's pressure can be far slower, and a surface far faster. The rates aren't checked against measurements, and an error of 10 kJ/mol changes one 8-fold at 300 °C. The methods share their entropies, whose error can be tenfold too, and isn't in the spread.", "200 °C": {"log10_of_the_rate_per_s": {"ωB97M-V": -20.9, "PBE0-D3(BJ)": -19.7, "r²SCAN-D4": -19.7, "ωB97M(2)": -21.6, "CCSD(T)": -21.9}, "spread_across_methods_in_powers_of_ten": 2.2, "in_ωB97M-V": {"set_by": "the products' parting", "ΔH_kJ_per_mol": 346, "log10_of_the_prefactor_of_exp(−ΔH/RT)_per_s": 17.3}}, "300 °C": {"log10_of_the_rate_per_s": {"ωB97M-V": -14.2, "PBE0-D3(BJ)": -13.3, "r²SCAN-D4": -13.3, "ωB97M(2)": -14.8, "CCSD(T)": -15.1}, "spread_across_methods_in_powers_of_ten": 1.8, "in_ωB97M-V": {"set_by": "the products' parting", "ΔH_kJ_per_mol": 347, "log10_of_the_prefactor_of_exp(−ΔH/RT)_per_s": 17.4}}, "400 °C": {"log10_of_the_rate_per_s": {"ωB97M-V": -9.6, "PBE0-D3(BJ)": -8.7, "r²SCAN-D4": -8.8, "ωB97M(2)": -10.1, "CCSD(T)": -10.3}, "spread_across_methods_in_powers_of_ten": 1.5, "in_ωB97M-V": {"set_by": "the products' parting", "ΔH_kJ_per_mol": 348, "log10_of_the_prefactor_of_exp(−ΔH/RT)_per_s": 17.4}}}, "species": [{"species": "GeH3(OEt)", "name": "ethoxygermane", "formula": "C2H8GeO", "spin": "singlet", "starts_relaxed": {"by the learned potential": 24, "by DFT, until clearly higher": 3}, "in_PBE0-D3(BJ)": {"bonds_to_the_centre": [{"ligand": "H", "count": 1, "distances_Å": {"Ge–H": 1.522}, "bond_order": 0.96, "relaxed_force_constant_N_per_m": 278, "ligand's_intrinsic_charge_e": -0.08}, {"ligand": "H", "count": 2, "distances_Å": {"Ge–H": 1.533}, "bond_order": 0.93, "relaxed_force_constant_N_per_m": 263, "ligand's_intrinsic_charge_e": -0.12}, {"ligand": "OEt", "count": 1, "distances_Å": {"Ge–O": 1.775}, "bond_order": 0.79, "relaxed_force_constant_N_per_m": 383, "ligand's_intrinsic_charge_e": -0.44}], "angles_degrees": {"H–Ge–H": [110, 112], "H–Ge–O": [105, 109]}, "centre's_charge_e": {"intrinsic": 0.75, "Bader": 1.68}, "dipole_moment_D": 1.07, "highest_filled_level_eV": -7.69, "orbital_gap_eV": 7.48, "zero_point_energy_kJ_per_mol": 245.4, "entropy_at_298_K_J_per_mol_K": 335, "strongest_harmonic_infrared_bands_[cm⁻¹,km/mol]": [[626, 80], [847, 193], [1144, 117], [2128, 222], [2188, 101]], "atoms_Å": "Ge 0.000 0.000 0.000; H -1.311 -0.507 -0.583; H 0.305 -0.622 1.368; H 1.180 -0.226 -0.953; C 0.398 3.931 0.895; C 0.819 2.488 0.773; O -0.243 1.746 0.211; H 0.154 4.341 -0.086; H -0.485 4.017 1.531; H 1.201 4.529 1.332; H 1.717 2.411 0.143; H 1.085 2.090 1.763"}}, {"species": "GeH2(OEt)", "name": "ethoxodihydridogermanium", "formula": "C2H7GeO", "spin": "doublet", "⟨S²⟩_in_ωB97M-V": 0.752, "starts_relaxed": {"by the learned potential": 32, "by DFT, until clearly higher": 3}, "in_PBE0-D3(BJ)": {"bonds_to_the_centre": [{"ligand": "H", "count": 1, "distances_Å": {"Ge–H": 1.539}, "bond_order": 0.96, "relaxed_force_constant_N_per_m": 250, "ligand's_intrinsic_charge_e": -0.07}, {"ligand": "H", "count": 1, "distances_Å": {"Ge–H": 1.552}, "bond_order": 0.93, "relaxed_force_constant_N_per_m": 235, "ligand's_intrinsic_charge_e": -0.1}, {"ligand": "OEt", "count": 1, "distances_Å": {"Ge–O": 1.779}, "bond_order": 0.91, "relaxed_force_constant_N_per_m": 368, "ligand's_intrinsic_charge_e": -0.38}], "angles_degrees": {"H–Ge–H": [113], "H–Ge–O": [104, 107]}, "centre's_charge_e": {"intrinsic": 0.56, "Bader": 1.26}, "centre's_intrinsic_spin_population": 0.77, "dipole_moment_D": 1.12, "highest_filled_level_eV": -5.98, "orbital_gap_eV": 3.28, "zero_point_energy_kJ_per_mol": 221.4, "entropy_at_298_K_J_per_mol_K": 342, "strongest_harmonic_infrared_bands_[cm⁻¹,km/mol]": [[816, 59], [1135, 138], [1999, 106], [2084, 168], [2997, 49]], "atoms_Å": "Ge 0.000 0.000 0.000; H 1.532 0.070 0.128; H -0.566 -1.394 0.380; C -2.580 0.922 -2.085; C -1.531 -0.146 -2.299; O -0.283 0.211 -1.743; H -2.240 1.876 -2.489; H -3.515 0.647 -2.580; H -2.787 1.056 -1.020; H -1.359 -0.296 -3.369; H -1.876 -1.106 -1.890"}}, {"species": "H", "name": "hydrogen atom", "formula": "H", "smiles": "[H]", "spin": "doublet", "⟨S²⟩_in_ωB97M-V": 0.75}], "run_times": ["search over shapes, conformers and spins, with the learned potential OrbMol-v2, 2 runs (11 to 12 atoms): 49 to 66 s each on 4 vCPUs (AMD EPYC).", "PBE0-D3(BJ) relaxations and vibrations, in the DFT code, 3 runs (1 to 12 atoms): 4 to 271 s each on 4 vCPUs (AMD EPYC, Intel Xeon).", "single points in four functionals, with PBE0's charges and bond orders, in the DFT code, 3 runs (1 to 12 atoms): 7 to 103 s each on 4 vCPUs (AMD EPYC, Intel Xeon).", "CCSD(T) in a triple-zeta basis, and MP2 in a quadruple-zeta one, in the DFT code, 2 runs (11 to 12 atoms): 35 to 118 s each on 16 vCPUs (AMD EPYC).", "CCSD(T) in a triple-zeta basis, and MP2 in a quadruple-zeta one, in the DFT code (1 atoms): 2 s on 4 vCPUs (AMD EPYC).", "PBE0-D3(BJ) single points of the two unrelaxed fragments, in the DFT code (11 atoms): 9 s on 4 vCPUs (AMD EPYC)."]}